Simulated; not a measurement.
{"formula": "BaMgAg2", "space_group": "Pmmn", "property": "relaxed structure and formation energy", "method": {"name": "r²SCAN", "program": "dft", "known_error": "On alloys and other crystals with few anions or none in our tests, it missed measured formation enthalpies by 0.05 eV per atom and volumes by 1.5% on average. Its competing phases and elements may have used any of our builds. Put on one zero, their energies agreed within 0.13 meV per atom in nine of ten, but about one magnetic run in fifty ended in another state."}, "notes": ["A learned potential took the relaxation's first steps, and DFT finished it. No distortion of lower symmetry was looked for, except any that an order of spins or orbitals brings, so the crystal may be unstable against one.", "The hull is built from a list of measured and predicted phases of these elements, in the same method. Most of those were relaxed by a learned potential and then loosely by DFT, which in a few left the potential's cell as it was.", "In our tests the cohesive energies of 22 transition metals missed by 0.4 eV per atom on average, and a compound carries its elements' errors in proportion.", "The states at the Fermi level are averaged over about 0.1 eV.", "The formation energy is relative to bcc Ba, hcp Mg and fcc Ag."], "caution": "Some of these results are doubtful; see the notes after them.", "structure": {"origin_choice": 2, "cell": {"a": 4.849, "b": 7.57, "c": 6.271}, "sites": [["Ba", "2a", 0.25, 0.25, 0.1389], ["Mg", "2b", 0.25, 0.75, 0.3663], ["Ag", "4e", 0.25, 0.0568, 0.6222]], "relaxed_in": "r²SCAN", "before_relaxation": {"source": "a calculated one from the Alexandria database", "space_group": "Pmmn", "origin_choice": 2, "cell": {"a": 4.845, "b": 7.648, "c": 6.31}, "sites": [["Ba", "2a", 0.25, 0.25, 0.1419], ["Mg", "2b", 0.25, 0.75, 0.3597], ["Ag", "4e", 0.25, 0.0537, 0.629]]}}, "values": {"formation_energy_eV_per_atom": -0.221, "energy_above_hull_meV_per_atom": 26, "cohesive_energy_eV_per_atom": 2.59, "band_gap_eV": 0.0, "states_at_fermi_level_per_eV_per_atom": 0.54, "unenhanced_sommerfeld_coefficient_mJ_per_K2_per_mol_of_atoms": 1.27, "density_g_per_cm3": 5.44, "volume_Å3_per_atom": 28.77, "magnetic_order": "none", "dimensions_of_bonding": 3, "is_polar": false, "nearest_neighbours_Å": {"Mg–Ag": 2.82, "Ba–Ag": 3.37}, "neighbours": {"Ba": "8 Ag (2 at 3.37, 2 at 3.55 and 4 at 3.68 Å) and 6 Mg (2 at 3.94, 2 at 3.99 and 2 at 4.04 Å)", "Mg": "6 Ag (2 at 2.82 and 4 at 2.83 Å) and 6 Ba (2 at 3.94, 2 at 3.99 and 2 at 4.04 Å) [distorted icosahedron]", "Ag": "3 Mg (1 at 2.82 and 2 at 2.83 Å), 3 Ag (1 at 2.92 and 2 at 2.99 Å) and 4 Ba (1 at 3.37, 1 at 3.55 and 2 at 3.68 Å)"}, "lowest_mixture_of_other_formulas": [{"formula": "BaAg2", "space_group": "P6/mmm", "share_of_atoms": 0.562, "formation_energy_eV_per_atom": -0.291, "structure_is_from": "the Materials Project"}, {"formula": "BaMg4Ag2", "space_group": "P4_2/mnm", "share_of_atoms": 0.438, "formation_energy_eV_per_atom": -0.191, "structure_is_from": "Alexandria"}], "energy_above_that_mixture_meV_per_atom": 26}, "notes_on_the_results": {"notes": ["Another structure of this formula, one from Alexandria in space group R-3m, lies 21 meV per atom below the crystal. That structure has a formation energy of −0.242 eV per atom and 28.6 Å³ per atom, and is listed with 4 atoms in its primitive cell. On its own mesh of k-points, that structure's gap is zero in r²SCAN.", "The BaAg₂ in the mixture lies 7 meV per atom below a measured form, which is in space group Imma (COD 2009180).", "No lower state came from starting with parallel spins."]}, "run_times": {"relaxation_and_ground_state": ["The learned potential PET-MAD, first guess at the structure, which DFT may not use (8 atoms): 9 s on 4 vCPUs (AMD EPYC).", "r²SCAN single point, 5 runs (8 atoms): from 10 s (144 k-points, light settings) to 24 s (400 k-points) on 4 vCPUs (AMD EPYC), summing to 88 s.", "r²SCAN relaxation, 2 runs (8 atoms, 4 steps): 8 s (180 k-points) and 14 s (400 k-points) on 16 vCPUs (AMD EPYC).", "r²SCAN single point with band energies (8 atoms, 200 k-points, bands at 204 k-points): 8 s on 16 vCPUs (AMD EPYC).", "Together these used 14 vCPU-minutes."]}}